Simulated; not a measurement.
{"formula": "CaV3O7", "space_group": "Pnma", "property": "Raman spectrum", "method": {"name": "harmonic modes at Γ, from force constants by displacements in r²SCAN+U", "program": "The DFT code, with our own scripts for the modes and their symmetries", "known_error": "In our tests on 11 magnets with a gap, ten of them with a U, half of 62 measured Raman lines were met within 1.2%, and nine in ten within 3.8%."}, "notes": ["Only a few kinds of bond are examined in naming a mode's motion, so it may also stretch others.", "At third order the DFT code takes a magnet only in a GGA without a U, whose gap is usually far too narrow, and the response may then be several times too large.", "Scattering by magnons is left out.", "The remaining notes are on the crystal's structure and ground state.", "r²SCAN+U can choose the wrong magnetic order, or give one to a crystal that really has none.", "A U can give moments to a compound with one d electron that really has none, as it does the metal SrVO₃, and VO₂, whose ions really pair."], "caution": "The crystal's structure or ground state is in some doubt; see the notes after the results.", "structure": {"cell": {"a": 10.517, "b": 10.344, "c": 5.275}, "sites": [["Ca", "4c", 0.0818, 0.25, 0.1933], ["V", "4c", 0.2893, 0.25, 0.7026], ["V", "8d", 0.1865, 0.5214, 0.7113], ["O", "4c", 0.4433, 0.25, 0.6872], ["O", "8d", 0.0401, 0.5683, 0.7298], ["O", "8d", 0.22, 0.1198, 0.4698], ["O", "8d", 0.226, 0.12, 0.9454]], "relaxed_in": "r²SCAN+U (U = 1 eV on V)", "starting_structure": "a measured one from the Crystallography Open Database"}, "values": {"lines_allowed_by_symmetry": 66, "strongest_line_cm-1": null, "strongest_line_percent_of_area": null, "strongest_line_efficiency_1e-9_per_cm_per_sr": null, "total_efficiency_1e-9_per_cm_per_sr": null, "lines": [{"frequency_cm-1": 60, "symmetry": "Ag", "kinetic_energy_and_motion": "V 56%, O 34%"}, {"frequency_cm-1": 73, "symmetry": "B3g", "kinetic_energy_and_motion": "V 50%, O 36%"}, {"frequency_cm-1": 92, "symmetry": "B3g", "kinetic_energy_and_motion": "V 60%, O 39%"}, {"frequency_cm-1": 98, "symmetry": "B1g", "kinetic_energy_and_motion": "O 64%, V 32%"}, {"frequency_cm-1": 108, "symmetry": "B2g", "kinetic_energy_and_motion": "V 50%, O 47%"}, {"frequency_cm-1": 116, "symmetry": "Ag", "kinetic_energy_and_motion": "V 46%, O 42%"}, {"frequency_cm-1": 117, "symmetry": "B2g", "kinetic_energy_and_motion": "O 38%, Ca 35%, V 28%"}, {"frequency_cm-1": 137, "symmetry": "B1g", "kinetic_energy_and_motion": "O 51%, V 36%"}, {"frequency_cm-1": 157, "symmetry": "Ag", "kinetic_energy_and_motion": "O 52%, Ca 35%"}, {"frequency_cm-1": 158, "symmetry": "B2g", "kinetic_energy_and_motion": "V 40%, O 38%, Ca 22%"}, {"frequency_cm-1": 167, "symmetry": "B3g", "kinetic_energy_and_motion": "O 67%, Ca 31%"}, {"frequency_cm-1": 183, "symmetry": "B1g", "kinetic_energy_and_motion": "O 79%"}, {"frequency_cm-1": 185, "symmetry": "Ag", "kinetic_energy_and_motion": "O 51%, Ca 38%"}, {"frequency_cm-1": 190, "symmetry": "Ag", "kinetic_energy_and_motion": "Ca 56%, O 31%"}, {"frequency_cm-1": 191, "symmetry": "B2g", "kinetic_energy_and_motion": "Ca 46%, O 33%, V 22%"}, {"frequency_cm-1": 204, "symmetry": "B2g", "kinetic_energy_and_motion": "Ca 45%, O 32%, V 22%"}, {"frequency_cm-1": 208, "symmetry": "B3g", "kinetic_energy_and_motion": "O 82%, V 17%"}, {"frequency_cm-1": 210, "symmetry": "B1g", "kinetic_energy_and_motion": "V 54%, O 23%, Ca 23%"}, {"frequency_cm-1": 221, "symmetry": "Ag", "kinetic_energy_and_motion": "V 57%, O 40%"}, {"frequency_cm-1": 230, "symmetry": "B3g", "kinetic_energy_and_motion": "O 78%"}, {"frequency_cm-1": 232, "symmetry": "Ag", "kinetic_energy_and_motion": "O 76%, Ca 15%"}, {"frequency_cm-1": 233, "symmetry": "B2g", "kinetic_energy_and_motion": "O 62%, V 25%"}, {"frequency_cm-1": 236, "symmetry": "B1g", "kinetic_energy_and_motion": "O 81%"}, {"frequency_cm-1": 269, "symmetry": "B2g", "kinetic_energy_and_motion": "O 78%, V 18%"}, {"frequency_cm-1": 284, "symmetry": "B1g", "kinetic_energy_and_motion": "V 38%, O 32%, Ca 30%"}, {"frequency_cm-1": 293, "symmetry": "B2g", "kinetic_energy_and_motion": "V 46%, O 29%, Ca 25%"}, {"frequency_cm-1": 295, "symmetry": "Ag", "kinetic_energy_and_motion": "V 49%, O 26%, Ca 25%"}, {"frequency_cm-1": 302, "symmetry": "B2g", "kinetic_energy_and_motion": "O 77%, V 23%"}, {"frequency_cm-1": 303, "symmetry": "B3g", "kinetic_energy_and_motion": "O 71%, V 17%"}, {"frequency_cm-1": 314, "symmetry": "B3g", "kinetic_energy_and_motion": "O 70%, Ca 25%"}, {"frequency_cm-1": 328, "symmetry": "B2g", "kinetic_energy_and_motion": "O 58%, V 37%"}, {"frequency_cm-1": 331, "symmetry": "B1g", "kinetic_energy_and_motion": "O 71%, V 21%"}, {"frequency_cm-1": 334, "symmetry": "Ag", "kinetic_energy_and_motion": "V 55%, O 42%"}, {"frequency_cm-1": 341, "symmetry": "B1g", "kinetic_energy_and_motion": "V 54%, O 41%"}, {"frequency_cm-1": 348, "symmetry": "B1g", "kinetic_energy_and_motion": "O 92%"}, {"frequency_cm-1": 351, "symmetry": "Ag", "kinetic_energy_and_motion": "O 65%, V 33%"}, {"frequency_cm-1": 387, "symmetry": "Ag", "kinetic_energy_and_motion": "O 54%, V 46%"}, {"frequency_cm-1": 390, "symmetry": "B3g", "kinetic_energy_and_motion": "V 51%, O 49%"}, {"frequency_cm-1": 406, "symmetry": "B1g", "kinetic_energy_and_motion": "O 58%, V 42%"}, {"frequency_cm-1": 408, "symmetry": "B3g", "kinetic_energy_and_motion": "O 57%, V 43%"}, {"frequency_cm-1": 432, "symmetry": "B2g", "kinetic_energy_and_motion": "O 67%, V 32%"}, {"frequency_cm-1": 432, "symmetry": "Ag", "kinetic_energy_and_motion": "O 83%, V 17%"}, {"frequency_cm-1": 434, "symmetry": "B1g", "kinetic_energy_and_motion": "O 90%"}, {"frequency_cm-1": 442, "symmetry": "B3g", "kinetic_energy_and_motion": "O 85%, V 15%"}, {"frequency_cm-1": 481, "symmetry": "B3g", "kinetic_energy_and_motion": "O 57%, V 41%"}, {"frequency_cm-1": 493, "symmetry": "Ag", "kinetic_energy_and_motion": "O 94%"}, {"frequency_cm-1": 499, "symmetry": "B2g", "kinetic_energy_and_motion": "O 81%, V 19%"}, {"frequency_cm-1": 515, "symmetry": "B1g", "kinetic_energy_and_motion": "O 73%, V 27%"}, {"frequency_cm-1": 516, "symmetry": "B2g", "kinetic_energy_and_motion": "O 57%, V 43%"}, {"frequency_cm-1": 540, "symmetry": "B3g", "kinetic_energy_and_motion": "O 80%, V 20%"}, {"frequency_cm-1": 546, "symmetry": "Ag", "kinetic_energy_and_motion": "O 70%, V 30%"}, {"frequency_cm-1": 554, "symmetry": "B3g", "kinetic_energy_and_motion": "O 62%, V 38%"}, {"frequency_cm-1": 559, "symmetry": "B1g", "kinetic_energy_and_motion": "O 91%"}, {"frequency_cm-1": 583, "symmetry": "Ag", "kinetic_energy_and_motion": "O 94%"}, {"frequency_cm-1": 589, "symmetry": "B2g", "kinetic_energy_and_motion": "O 89%"}, {"frequency_cm-1": 656, "symmetry": "B2g", "kinetic_energy_and_motion": "O 83%, V 16%"}, {"frequency_cm-1": 665, "symmetry": "B3g", "kinetic_energy_and_motion": "O 93%"}, {"frequency_cm-1": 689, "symmetry": "B2g", "kinetic_energy_and_motion": "O 84%, V 16%"}, {"frequency_cm-1": 696, "symmetry": "Ag", "kinetic_energy_and_motion": "O 95%"}, {"frequency_cm-1": 702, "symmetry": "B1g", "kinetic_energy_and_motion": "O 81%, V 17%"}, {"frequency_cm-1": 947, "symmetry": "Ag", "kinetic_energy_and_motion": "O 76%, V 24%; stretches V–O"}, {"frequency_cm-1": 968, "symmetry": "B2g", "kinetic_energy_and_motion": "O 76%, V 24%; stretches V–O"}, {"frequency_cm-1": 995, "symmetry": "B3g", "kinetic_energy_and_motion": "O 74%, V 26%; stretches V–O"}, {"frequency_cm-1": 998, "symmetry": "B1g", "kinetic_energy_and_motion": "O 75%, V 25%; stretches V–O"}, {"frequency_cm-1": 1019, "symmetry": "Ag", "kinetic_energy_and_motion": "O 75%, V 25%; stretches V–O"}, {"frequency_cm-1": 1034, "symmetry": "B2g", "kinetic_energy_and_motion": "O 73%, V 27%; stretches V–O"}], "optical_modes_by_where_symmetry_allows_them": {"Raman": "18Ag + 15B1g + 18B2g + 15B3g", "infrared": "17B1u + 14B2u + 17B3u", "neither Raman nor infrared": "15Au"}}, "ground_state": {"method": "r²SCAN+U", "program": "dft", "energy_above_hull_meV_per_atom": 1, "magnetic_order": "antiferromagnetic", "kind_of_order_is_decided_in_this_method": false}, "notes_on_the_results": {"notes": ["The run for the Raman lines' strengths gave no result.", "A separate calculation of its harmonic spectrum, by frozen waves, found no imaginary mode at its own wavevectors.", "The remaining notes are on the crystal's structure and ground state.", "The magnetic order is undecided, since the lowest states are too close to rank with confidence."]}, "run_times": {"this_property": ["r²SCAN+U finite-difference Γ-point phonons with their ground state (44 atoms, 24 k-points, spin-polarised): 26 min on 16 vCPUs (AMD EPYC).", "PBEsol single point (44 atoms, 24 k-points, spin-polarised): 17 s on 16 vCPUs (AMD EPYC).", "PBEsol DFPT Raman tensors and χ⁽²⁾ with their ground state, stopped by an error (44 atoms, 45 k-points, spin-polarised): 27 min on 16 vCPUs (AMD EPYC).", "Together these used 14 vCPU-hours."]}}